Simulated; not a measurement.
{"series": "Knocking Cu, kicked with one shared ligand, off bare Cu(111), along the normal, after a modification (added O)", "what_changes": "the coverage, and with it the site", "about": "These values are gathered from the members' own records, and the series may have further members that aren't given here. A pair of members is compared in the methods that have both. The methods disagree on it if two put it in opposite orders, each by more than any stated margin, and it's otherwise too close to tell if one is within that margin. Signs are counted likewise. A percentage is null where the mean size is within the margin. Agreement between methods doesn't show that they're right.", "quantities": [{"quantity": "the least kick that takes it off, in eV", "methods_and_checks": ["Molecular dynamics in r²SCAN in VASP, on few k-points, with each threshold found to within 3%. Where surfaces are compared, each has one site, chosen for its few bonds to the host, and beside a foreign atom if any is. It needn't be the easiest site. A group's atoms all get the same velocity, and the threshold for a recoil of just one of them could be quite different. A sample was searched again in other functionals. Three thresholds in r²SCAN were checked against electron-beam damage. A threshold's largest part is the energy to free an atom, which was checked by 24 elements' cohesive energies, without zero-point or spin–orbit terms. In r²SCAN those are a mean of 0.36 eV (6%) off, and the differences between elements 0.51 eV (25%), of which 94% have the right sign. The three thresholds meet the marks that were set beforehand, but those differences miss theirs, of 20%, so a comparison between elemental solids is rough."], "members": [{"member": "1 in the cell, or 1.5 per nm²: CuO from atom 50, with 11 bonds to Cu", "note": "After a weaker kick it comes back while moving fast sideways, and might then bounce off.", "r²SCAN": 7.6}, {"member": "3 in the cell, or 4.6 per nm²: CuO from atom 48, with 11 bonds to Cu", "r²SCAN": 7.75}, {"member": "4 in the cell, or 6.1 per nm²: CuO from atom 49, with 11 bonds to Cu", "note": "After a weaker kick it comes back while moving fast sideways, and might then bounce off.", "r²SCAN": 7.61}, {"member": "6 in the cell, or 9.1 per nm²: CuO from atom 49, with 9 bonds to Cu and O", "note": "Its own record lists doubts.", "r²SCAN": 10.6}, {"member": "9 in the cell, or 13.7 per nm²: CuO from atom 57, with 7 bonds to Cu and O", "note": "Cu leaves. Its own record lists doubts.", "r²SCAN": 11.0}, {"member": "12 in the cell, or 18.2 per nm²: CuO from atom 58, with 9 bonds to Cu and O", "note": "The search was stopped unfinished, for want of computing time. A kick of 11.78 eV took the Cu off, as Cu. One of 10.54 eV didn't. Its own record lists doubts."}]}, {"quantity": "the frozen removal energy, in eV", "methods_and_checks": ["In VASP, on few k-points. The energy to take the kicked atoms far away with every atom frozen, theirs and the slab's, as single points on the r²SCAN structure. The slab and the free atoms are each neutral, and each the lowest that a few starting spins led to. The other methods start from r²SCAN's electronic states, and only rVV10 has long-range dispersion. Nothing relaxes, so it's more than a desorption energy. It can't be measured."], "members": [{"member": "1 in the cell, or 1.5 per nm²: CuO from atom 50, with 11 bonds to Cu", "r²SCAN": 6.33, "r²SCAN+rVV10": 6.7, "PBEsol": 6.71, "RPBE": 4.75}, {"member": "3 in the cell, or 4.6 per nm²: CuO from atom 48, with 11 bonds to Cu", "r²SCAN": 6.36, "r²SCAN+rVV10": 6.72, "PBEsol": 6.72, "RPBE": 4.72}, {"member": "4 in the cell, or 6.1 per nm²: CuO from atom 49, with 11 bonds to Cu", "r²SCAN": 6.01, "r²SCAN+rVV10": 6.38, "PBEsol": 6.39, "RPBE": 4.38}, {"member": "6 in the cell, or 9.1 per nm²: CuO from atom 49, with 9 bonds to Cu and O", "note": "Its own record lists doubts.", "r²SCAN": 7.71, "r²SCAN+rVV10": 8.0, "PBEsol": 7.81, "RPBE": 5.89}, {"member": "9 in the cell, or 13.7 per nm²: CuO from atom 57, with 7 bonds to Cu and O", "note": "Its own record lists doubts.", "r²SCAN": 7.44, "r²SCAN+rVV10": 7.78, "PBEsol": 7.64, "RPBE": 5.9}, {"member": "12 in the cell, or 18.2 per nm²: CuO from atom 58, with 9 bonds to Cu and O", "note": "Its own record lists doubts.", "r²SCAN": 7.32, "r²SCAN+rVV10": 7.58, "PBEsol": 7.65, "RPBE": 5.87}], "agreement": {"margin": 0.1, "all methods": {"on_each_member's_sign": {"agree": 6, "disagree": 0}, "on_each_pair's_order": {"agree": 11, "disagree": 0, "too_close_to_tell": 4}}, "r²SCAN+rVV10 against r²SCAN": {"on_each_member's_sign": {"agree": 6, "disagree": 0}, "on_each_pair's_order": {"agree": 14, "disagree": 0, "too_close_to_tell": 1}, "mean_difference": 0.332, "mean_absolute_difference_as_percent_of_the_mean_size": 4.8, "mean_absolute_difference_in_changes_between_members_as_percent_of_their_mean_size": 6.3}, "PBEsol against r²SCAN": {"on_each_member's_sign": {"agree": 6, "disagree": 0}, "on_each_pair's_order": {"agree": 13, "disagree": 0, "too_close_to_tell": 2}, "mean_difference": 0.292, "mean_absolute_difference_as_percent_of_the_mean_size": 4.3, "mean_absolute_difference_in_changes_between_members_as_percent_of_their_mean_size": 15.4}, "RPBE against r²SCAN": {"on_each_member's_sign": {"agree": 6, "disagree": 0}, "on_each_pair's_order": {"agree": 11, "disagree": 0, "too_close_to_tell": 4}, "mean_difference": -1.61, "mean_absolute_difference_as_percent_of_the_mean_size": 23.5, "mean_absolute_difference_in_changes_between_members_as_percent_of_their_mean_size": 17.2}}}]}